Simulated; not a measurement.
{"material": "amorphous Al₇₈Ge₁₇Si₅ oxide", "family": "silicate glasses and oxynitrides", "design": {"base": "Al", "second": "Si", "second_percent": 5, "third": "Ge", "third_percent": 17, "fourth": null, "fourth_percent": 0, "nitrogen": 0}, "nominal_atomic_percent": {"Al": 29.89, "Ge": 6.51, "O": 61.69, "Si": 1.92}, "method": "One cell of this glass, which learned potentials quenched from the melt and DFT then relaxed. One cell's values scatter about the glass's. Springs kept the hot anions from pairing. So fast a quench leaves more disorder than a real glass has, and the composition may really crystallise or unmix. VASP then calculated the cells in r²SCAN+rVV10 at one k-point, without spin. A cell counts as relaxed if no force is over 0.15 eV/Å. A learned potential proposes how the ions follow a strain or a field, and directions in which it slides are pinned. That can leave one cell's modulus a fifth too high. The moduli are Voigt's averages, an upper bound. Neighbours are counted within 1.32 times the cation's usual distance to its three nearest anions, and their means are over the cations. The mean bond length averages each kind of bond's median. The formation energy is from the elements' crystals and molecules, whose runs had their own cutoff and k-meshes, with no correction. The electrons' responses are plain r²SCAN's. The spectrum is of independent electrons on a finer mesh, with the empty bands raised by HSE06's shift. Tauc's line is fitted where α is 30,000 to 200,000 per cm, and no gap is given where it ends well below the cells' lowest transitions. The index is at 633 nm, from ε∞ in a finite field, with that spectrum's dispersion.", "check_against_measurements": {"summary": "Against measurements on dense films and bulk glasses of oxides and oxynitrides, this method's mean error, and its root-mean-square error in a change, were: density 1% low and 5% (45 cases); Young's modulus 18% low and 21% (29 cases); index 1% high and 3% (34 cases); dielectric constant κ 3% low and 37% (76 cases); Tauc gap 13% low and 23% (31 cases, and 1 with no value). Over amorphous materials of all sorts, they were 1% high and 2% for 50 bond lengths, and 1% high and 13% for 53 coordination numbers. No formation energy or thermal conductivity was compared.", "properties": {"density": {"bar": "met", "least_change_taken_as_resolved": "12%"}, "Young's modulus": {"bar": "missed, with an error in a change of 21% (23% among films), against a bar of 11% and 64% for predicting no change", "least_change_taken_as_resolved": "26%"}, "refractive index": {"bar": "missed, with an error in a change of 4.1% among films, against a bar of 3.5% and 19% for predicting no change", "least_change_taken_as_resolved": "7%"}, "dielectric constant κ": {"bar": "missed, with an error in a change of 37% (45% among films), against a bar of 15% and 90% for predicting no change", "least_change_taken_as_resolved": "57%"}, "Tauc gap": {"bar": "missed, with an error in a change of 23%, against a bar of 9% and 39% for predicting no change", "least_change_taken_as_resolved": "26%"}, "mean bond length": {"bar": "missed, with an error in a change of 2.7% among films, against a bar of 2% and 22% for predicting no change", "least_change_taken_as_resolved": "4%"}, "mean coordination number": {"bar": "missed, with an error in a change of 13% (15% among films), against a bar of 10% and 69% for predicting no change", "least_change_taken_as_resolved": "17%"}}}, "atoms_in_the_cell": {"Al": 30, "Ge": 6, "O": 61, "Si": 2}, "density_g_per_cm3": 3.533, "youngs_modulus_gpa": 151.299, "mean_coordination": 4.789, "mean_bond_length_angstrom": 1.816, "formation_energy_ev_per_atom": -2.937, "static_dielectric_constant": 8.816, "refractive_index": 1.704, "tauc_gap_ev": 4.891, "bulk_modulus_gpa": 104.351, "shear_modulus_gpa": 60.118, "electronic_dielectric_constant": 2.858, "hse06_gap_between_levels_at_gamma_ev": 4.996, "failures": [], "structure_from_the_learned_potential": {"cubic_cell_side_angstrom": 10.248, "positions_angstrom": {"Al": [[7.983, 2.376, 8.307], [5.875, 4.846, 7.962], [9.647, 0.403, 3.531], [3.408, 3.728, 6.887], [4.946, 1.937, 8.845], [3.304, 4.128, 0.08], [5.513, 5.03, 4.911], [0.244, 9.17, 5.692], [7.584, 9.92, 6.243], [1.713, 2.046, 1.864], [9.906, 1.695, 6.597], [5.535, 9.54, 1.509], [2.026, 1.093, 7.746], [8.335, 4.587, 6.206], [8.621, 9.047, 1.042], [8.181, 7.505, 7.259], [1.835, 1.319, 4.932], [2.338, 9.817, 2.712], [7.043, 7.724, 4.04], [10.235, 7.533, 3.044], [1.772, 7.172, 0.973], [9.631, 6.222, 0.282], [4.1, 7.08, 9.907], [8.669, 2.136, 1.674], [0.896, 3.546, 9.207], [8.084, 3.9, 0.02], [0.107, 3.786, 4.02], [6.546, 0.556, 3.663], [5.388, 2.672, 1.614], [0.331, 8.806, 8.868]], "Ge": [[6.756, 6.607, 10.121], [3.909, 7.547, 3.89], [7.677, 10.168, 9.111], [7.933, 4.899, 2.957], [3.113, 4.426, 3.355], [3.333, 7.009, 6.927]], "O": [[8.773, 4.447, 4.546], [5.429, 1.077, 2.402], [0.969, 4.918, 5.183], [6.637, 4.951, 6.261], [6.581, 1.302, 8.76], [6.569, 9.072, 3.026], [0.049, 1.423, 2.133], [1.064, 9.964, 4.144], [4.954, 3.248, 7.621], [4.647, 10.132, 0.126], [2.913, 5.882, 0.397], [6.34, 4.413, 3.457], [1.589, 3.64, 3.022], [9.351, 9.755, 9.786], [0.224, 2.195, 4.89], [2.959, 8.358, 0.254], [7.2, 3.905, 8.757], [4.233, 5.492, 6.782], [2.626, 1.328, 3.332], [7.559, 8.091, 5.671], [0.577, 7.37, 9.833], [9.223, 3.803, 2.329], [2.696, 2.159, 6.301], [8.581, 0.79, 7.534], [2.285, 0.438, 1.072], [1.602, 6.683, 7.048], [0.661, 2.209, 8.065], [9.774, 4.677, 9.677], [1.798, 3.134, 0.447], [3.467, 1.022, 8.712], [8.334, 7.513, 0.259], [7.218, 9.011, 7.882], [8.241, 6.664, 3.254], [7.175, 9.943, 0.612], [5.237, 5.612, 9.523], [7.242, 6.46, 8.387], [9.81, 8.47, 7.298], [7.081, 2.944, 1.258], [1.539, 8.232, 2.407], [9.27, 6.026, 6.697], [3.976, 8.977, 2.893], [0.256, 6.271, 1.814], [9.326, 9.034, 2.615], [1.74, 9.821, 8.852], [7.668, 5.382, 0.918], [6.372, 0.5, 5.363], [3.318, 8.028, 5.468], [5.566, 7.668, 0.669], [1.066, 0.33, 6.451], [2.515, 4.098, 8.498], [4.639, 2.891, 0.005], [4.018, 7.78, 8.265], [5.487, 6.79, 4.295], [4.033, 3.853, 2.0], [0.275, 7.495, 4.869], [2.994, 6.188, 3.256], [8.864, 2.284, 9.989], [8.797, 3.091, 6.885], [8.09, 1.201, 3.097], [9.082, 10.161, 5.216], [3.985, 4.077, 4.841]], "Si": [[3.06, 9.996, 9.991], [0.5, 6.232, 5.952]]}}, "structure_relaxed_by_dft": {"cubic_cell_side_angstrom": 10.229, "positions_angstrom": {"Al": [[7.97, 2.363, 8.28], [5.879, 4.846, 7.947], [9.639, 0.418, 3.545], [3.408, 3.732, 6.853], [4.937, 1.941, 8.813], [3.308, 4.129, 0.072], [5.493, 5.036, 4.917], [0.254, 9.144, 5.689], [7.568, 9.893, 6.255], [1.705, 2.046, 1.844], [9.874, 1.657, 6.557], [5.516, 9.53, 1.518], [2.017, 1.103, 7.731], [8.321, 4.569, 6.182], [8.605, 9.043, 1.062], [8.173, 7.482, 7.254], [1.849, 1.311, 4.92], [2.32, 9.801, 2.693], [7.033, 7.718, 4.035], [10.196, 7.507, 3.045], [1.763, 7.151, 0.979], [9.603, 6.195, 0.291], [4.092, 7.074, 9.901], [8.647, 2.113, 1.677], [0.905, 3.547, 9.173], [8.073, 3.876, 0.025], [0.101, 3.772, 3.993], [6.519, 0.57, 3.675], [5.371, 2.667, 1.605], [0.333, 8.779, 8.863]], "Ge": [[6.741, 6.604, 10.113], [3.896, 7.544, 3.875], [7.674, 10.159, 9.107], [7.91, 4.892, 2.93], [3.102, 4.412, 3.348], [3.345, 7.019, 6.913]], "O": [[8.763, 4.453, 4.523], [5.409, 1.082, 2.407], [0.978, 4.89, 5.171], [6.635, 4.956, 6.251], [6.56, 1.297, 8.719], [6.546, 9.071, 3.038], [0.047, 1.411, 2.128], [1.074, 9.939, 4.143], [4.95, 3.257, 7.594], [4.646, 10.115, 0.118], [2.913, 5.872, 0.405], [6.312, 4.425, 3.453], [1.578, 3.635, 2.996], [9.347, 9.722, 9.789], [0.225, 2.176, 4.856], [2.947, 8.343, 0.258], [7.198, 3.892, 8.737], [4.247, 5.503, 6.742], [2.617, 1.33, 3.312], [7.563, 8.078, 5.663], [0.572, 7.337, 9.818], [9.207, 3.779, 2.314], [2.692, 2.163, 6.287], [8.576, 0.768, 7.548], [2.277, 0.444, 1.058], [1.614, 6.669, 7.034], [0.645, 2.214, 8.036], [9.757, 4.653, 9.66], [1.802, 3.129, 0.428], [3.455, 1.032, 8.696], [8.318, 7.502, 0.286], [7.211, 8.981, 7.886], [8.233, 6.665, 3.247], [7.16, 9.936, 0.625], [5.228, 5.609, 9.505], [7.244, 6.44, 8.382], [9.796, 8.447, 7.29], [7.065, 2.94, 1.267], [1.519, 8.217, 2.399], [9.264, 5.998, 6.688], [3.965, 8.97, 2.866], [0.251, 6.244, 1.82], [9.299, 9.023, 2.642], [1.738, 9.798, 8.826], [7.666, 5.365, 0.923], [6.362, 0.511, 5.379], [3.312, 8.046, 5.457], [5.548, 7.661, 0.69], [1.082, 0.323, 6.436], [2.52, 4.105, 8.466], [4.642, 2.898, 10.22], [4.021, 7.786, 8.261], [5.476, 6.789, 4.286], [4.024, 3.846, 1.989], [0.276, 7.478, 4.864], [2.974, 6.176, 3.262], [8.828, 2.249, 9.973], [8.754, 3.05, 6.83], [8.07, 1.196, 3.107], [9.08, 10.172, 5.244], [3.973, 4.059, 4.839]], "Si": [[3.056, 9.978, 9.963], [0.509, 6.211, 5.939]]}}, "run_times": ["melt and quench on the learned potential PET-MAD-S 1.6 (with VASP's single points, to correct its pressure), 6 runs (99 to 102 atoms): 3,436 to 5,809 s each on 4 vCPUs (AMD EPYC, Intel Xeon).", "r²SCAN+rVV10 relaxation in VASP, 6 runs (99 to 102 atoms): 284 to 745 s each on 16 vCPUs (AMD EPYC, Intel Xeon).", "r²SCAN response to a field in VASP, 4 runs (99 to 102 atoms): 1,011 to 1,279 s each on 16 vCPUs (AMD EPYC).", "r²SCAN+rVV10 force constants in VASP, 4 runs (99 to 102 atoms): 869 to 1,189 s each on 16 vCPUs (AMD EPYC).", "r²SCAN+rVV10 elastic constants in VASP, 6 runs (99 to 102 atoms): 962 to 1,633 s each on 16 vCPUs (AMD EPYC, Intel Xeon).", "HSE06 levels in VASP, 4 runs (99 to 102 atoms): 82 to 211 s each on 16 vCPUs (AMD EPYC, Intel Xeon).", "r²SCAN optical spectrum in VASP, 4 runs (99 to 102 atoms): 275 to 552 s each on 16 vCPUs (AMD EPYC, Intel Xeon)."]}